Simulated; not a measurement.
{"formula": "Rb3Sc3USe8", "space_group": "R-3m", "property": "refractive index and optical absorption", "method": {"name": "r²SCAN+rVV10 by independent particles, moved to HSE06's gap, without excitons, local fields, phonons or spin–orbit coupling", "program": "dft", "known_error": "We have no test on magnets, and in our tests on 54 other crystals with direct gaps over 1.2 eV, it missed the refractive index measured below the gap by 3% on average."}, "notes": ["Spin–orbit coupling, which is left out, splits a partly filled f shell, and may change the gap and this spectrum markedly.", "The onsets share the error of HSE06's gap. We have no test on such magnets, and in our tests on four magnetic dioxides of actinides HSE06 missed the measured gap by 0.3 eV on average.", "Coordinates of k are in the reciprocal axes of the conventional cell.", "The remaining notes are on the crystal's structure and ground state.", "A partly filled 5f shell has several states in r²SCAN, and a calculation can end in one that is up to 0.1 eV per atom above the lowest, with another gap and another ranking of the magnetic orders.", "The ground state's moments on uranium are the spins alone, without the orbital moments that spin–orbit coupling brings. The real moments on uranium, and their order, may be quite different, or they may vanish.", "r²SCAN puts the filled 5f levels of uranium too high and the empty ones too low, so the real gap may be much wider than r²SCAN's.", "r²SCAN+rVV10 can choose the wrong magnetic order, or give one to a crystal that really has none."], "caution": "Some of these results are doubtful; see the notes after them.", "values": {"refractive_index_at_long_wavelengths": 2.3, "electronic_permittivity": 5.27, "refractive_index_at_589_nm": 2.57, "refractive_index_at_589_nm_by_polarisation": {"across c": 2.72, "along c": 2.23}, "birefringence_at_long_wavelengths": 0.242, "birefringence_at_589_nm": 0.559, "abbe_number": null, "onset_of_direct_absorption_at_1_per_μm_eV": 2.13, "onset_above_band_gap_eV": 0.04, "onset_of_direct_absorption_at_10_per_μm_eV": 3.92, "direct_absorption_at_589_nm_per_μm": 0.54, "efficiency_of_an_ideal_solar_cell_0.5_μm_thick_by_direct_absorption_percent": 18.7}, "structure": {"cell": {"a": 7.994, "c": 23.872}, "sites": [["Rb", "9d", 0.5, 0, 0.5], ["Sc", "9e", 0.5, 0, 0], ["U", "3a", 0, 0, 0], ["Se", "6c", 0, 0, 0.2713], ["Se", "18h", 0.1604, 0.8396, 0.603]], "relaxed_in": "r²SCAN+rVV10", "starting_structure": "a calculated one from the Alexandria database"}, "ground_state": {"method": "r²SCAN+rVV10", "program": "dft", "energy_above_hull_meV_per_atom": 4, "magnetic_order": "ferromagnetic", "kind_of_order_is_decided_in_this_method": false}, "notes_on_the_results": {"notes": ["Every transition is moved up by 1.43 eV, which makes the least direct gap 2.09 eV, as in HSE06. That is also its band gap.", "The transition across r²SCAN+rVV10's least direct gap, at the zone-boundary point k = (0, 0.5, 1), is forbidden or nearly so: its Kane energy 2|p|²/m is under 0.01 eV. The first transition at that point whose mean Kane energy is 1 eV or more lies 2.08 eV higher.", "Some polarisation reaches 1 per μm at 2.11 eV, and at 3.62 eV all of them do, a spread of 1.51 eV. By axis, it is first reached at 2.11 eV across c and 3.62 eV along c.", "Up to 9 eV, the mean ε₂, smoothed by 0.1 eV, has 5 peaks, of which the lowest in energy and the most prominent are 1.1 at 2.3 eV, 7.8 at 4.4 eV, 6.4 at 6.2 eV and 5.9 at 7.3 eV.", "Light of 589 nm lies above the direct gap, so the index there is the real part of a complex one, which we haven't tested and which can change fast with the wavelength. The mean index doesn't rise from 656 nm to 486, where it is 2.45 and 2.36, so it has no Abbe number.", "Sunlight (AM1.5G) offers 12.8 mA/cm² above the band gap of 2.09 eV, of which a film 500 nm thick on a mirror, with no reflection at its front, absorbs 11.4. With only the radiative loss of a perfect absorber with that gap, a film's efficiency would be 18.7%. That is as uncertain as the absorption near the edge.", "The shift exceeds the gap that it corrects, so the strength of the absorption near the edge is uncertain. Where that absorption is strong, the index is uncertain too, even at long wavelengths. In a magnet one shift for all transitions is crude, and those within an ion's own shell, which colour many such crystals, are missing. Its magnetic order, with its orbitals, has less symmetry than the given structure, and so adds to any difference between polarisations. Domains, or warmth, would average that part out. With uranium, spin–orbit coupling could lower the edge by anything from almost nothing to about 1.2 eV, and no value from this spectrum is corrected for that. If p, d or f levels of uranium form a band edge, spin–orbit coupling mixes them, which can brighten a weak or forbidden transition, though not one that parity forbids, and can shrink the spread between polarisations. r²SCAN+rVV10 misplaces the f levels of uranium, so the transitions from or to them are unreliable.", "The order of its spins splits polarisations that the given structure makes alike, so the spread of the onsets is unsure, and the birefringence may owe something to that order.", "The remaining notes are on the crystal's structure and ground state.", "The magnetic order is undecided, since an order that lay near or below parallel spins in rougher runs has no final run on this structure.", "The gap depends on the magnetic order: on the k-points of the final runs in r²SCAN+rVV10, an order with opposed spins at +2.1 meV per U has a gap about 0.3 eV wider than the given order's.", "A distortion to a lower symmetry strains the crystal by up to 0.2% and shifts atoms by up to 0.01 Å, which is averaged out in the structure that is given."]}, "run_times": {"this_property": ["HSE06 single point with band energies, 2 runs (15 atoms, 16 k-points, bands at 3 k-points, spin-polarised): 12 to 28 min each on 16 vCPUs (Intel Xeon).", "PBEsol+U single point, 2 runs (15 atoms, 9 k-points, spin-polarised): 25 s to 3.7 min each on 4 vCPUs (Intel Xeon).", "PBEsol+U search for the lowest filling of the orbitals (15 atoms, 9 k-points, spin-polarised, light settings): 2.2 min on 4 vCPUs (Intel Xeon).", "r²SCAN+rVV10 single point with independent-particle optics, 2 runs (15 atoms, 192 k-points, spin-polarised): 12 min (1 k-point for the optics, 51 empty bands) and 43 min (105 empty bands, k·p interpolation between the k-points) on 32 vCPUs (Intel Xeon).", "Together these used 40 vCPU-hours."]}}